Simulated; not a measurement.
{"formula": "MgW4Ir5", "space_group": "P4/mmm", "property": "electric field gradients and quadrupole couplings", "method": {"name": "r²SCAN", "program": "dft", "known_error": "These runs use's own PAW data, which differ from the ground state's."}, "notes": ["The gradients are for atoms at rest. Vzz is the tensor's principal value of largest size. A coupling is the size of eQVzz/h, for the isotope's tabulated quadrupole moment Q (Stone, IAEA, INDC(NDS)-0833, 2021). A site's number counts its element's sites in the structure's order.", "Spin–orbit coupling is left out, which can move the gradients at and beside W and Ir. In our tests it moved some heavy elements' by next to nothing, and Bi's in Bi₂Se₃ by over half.", "We haven't compared a gradient at W1 and W2 with measurement, so the known error doesn't cover it."], "caution": "Some of these results are doubtful; see the notes after them.", "structure": {"cell": {"a": 2.793, "c": 19.103}, "sites": [["Mg", "1a", 0, 0, 0], ["W", "2g", 0, 0, 0.1953], ["W", "2g", 0, 0, 0.3985], ["Ir", "1d", 0.5, 0.5, 0.5], ["Ir", "2h", 0.5, 0.5, 0.1011], ["Ir", "2h", 0.5, 0.5, 0.2982]], "relaxed_in": "r²SCAN", "starting_structure": "a calculated one from the Alexandria database"}, "values": {"sites": {"Mg": {"Vzz_1e21_V_per_m2": 0.09, "asymmetry": 0.0, "isotope": "25Mg", "quadrupole_coupling_size_MHz": 0.413, "highest_NQR_line_MHz": 0.124}, "W1": {"Vzz_1e21_V_per_m2": 3.29, "asymmetry": 0.0}, "W2": {"Vzz_1e21_V_per_m2": 7.75, "asymmetry": 0.0}, "Ir1": {"Vzz_1e21_V_per_m2": -6.57, "asymmetry": 0.0, "Vzz_axis": "along c", "isotope": "191Ir", "quadrupole_coupling_size_MHz": 130, "highest_NQR_line_MHz": 64.8}, "Ir2": {"Vzz_1e21_V_per_m2": 21.2, "asymmetry": 0.0, "Vzz_axis": "along c", "isotope": "191Ir", "quadrupole_coupling_size_MHz": 419, "highest_NQR_line_MHz": 209}, "Ir3": {"Vzz_1e21_V_per_m2": -5.96, "asymmetry": 0.0, "Vzz_axis": "along c", "isotope": "191Ir", "quadrupole_coupling_size_MHz": 118, "highest_NQR_line_MHz": 58.8}}}, "ground_state": {"method": "r²SCAN", "program": "dft", "energy_above_hull_meV_per_atom": 17, "magnetic_order": "none"}, "notes_on_the_results": {"notes": ["By Löwdin's projections in the DFT code, Ir1's d orbitals hold 7.87 electrons, and dxy + dx²−y² − (dxz + dyz)/2 − dz² is +0.01, with z along the axis of Vzz; Ir2's d orbitals hold 8.13 electrons, and dxy + dx²−y² − (dxz + dyz)/2 − dz² is −0.06, with z along the axis of Vzz; Ir3's d orbitals hold 7.88 electrons, and dxy + dx²−y² − (dxz + dyz)/2 − dz² is +0.02, with z along the axis of Vzz. These counts move charge from anions to cations, so they compare only between sites with like neighbours, and to about 0.03 electron. A positive imbalance makes Vzz more positive, but uneven p orbitals, which aren't counted, often outweigh it.", "The gradient at Ir1, Ir2 and Ir3 is less sure than the known error says.", "At Mg, W1 and W2, a coarser mesh of k-points may change the gradient by up to a quarter, or by 0.04 × 10²¹ V/m² where it is small."]}, "run_times": {"this_property": ["r²SCAN single point with electric field gradients (10 atoms, 2,646 k-points): 2.3 min on 4 vCPUs (Intel Xeon).", "r²SCAN single point with electric field gradients on a coarser k-mesh as a check (10 atoms, 1,296 k-points): 48 s on 4 vCPUs (Intel Xeon).", "r²SCAN single point (10 atoms, 676 k-points): 34 s on 4 vCPUs (AMD EPYC).", "Together these used 15 vCPU-minutes."]}}